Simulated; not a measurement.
{"formula": "LaY4Ag5", "space_group": "P4/mmm", "property": "electric field gradients and quadrupole couplings", "method": {"name": "r²SCAN", "program": "dft", "known_error": "In our tests on 74 crystals, 83 quadrupole couplings of various elements lay typically 10% from the measured ones, and within 25% four times in five, though small ones can be far off."}, "notes": ["The gradients are for atoms at rest. Vzz is the tensor's principal value of largest size. A coupling is the size of eQVzz/h, for the isotope's tabulated quadrupole moment Q (Stone, IAEA, INDC(NDS)-0833, 2021). A site's number counts its element's sites in the structure's order."], "caution": "Some of these results are doubtful; see the notes after them.", "structure": {"cell": {"a": 3.651, "c": 18.421}, "sites": [["La", "1a", 0, 0, 0], ["Y", "2g", 0, 0, 0.2071], ["Y", "2g", 0, 0, 0.4024], ["Ag", "1d", 0.5, 0.5, 0.5], ["Ag", "2h", 0.5, 0.5, 0.1146], ["Ag", "2h", 0.5, 0.5, 0.3042]], "relaxed_in": "r²SCAN", "starting_structure": "a calculated one from the Open Quantum Materials Database"}, "values": {"sites": {"La": {"Vzz_1e21_V_per_m2": -8.27, "asymmetry": 0.0, "Vzz_axis": "along c", "isotope": "139La", "quadrupole_coupling_size_MHz": 41.2, "highest_NQR_line_MHz": 8.83}, "Y1": {"Vzz_1e21_V_per_m2": 1.24, "asymmetry": 0.0}, "Y2": {"Vzz_1e21_V_per_m2": 0.27, "asymmetry": 0.0}, "Ag1": {"Vzz_1e21_V_per_m2": null}, "Ag2": {"Vzz_1e21_V_per_m2": -0.38, "asymmetry": 0.0}, "Ag3": {"Vzz_1e21_V_per_m2": -0.5, "asymmetry": 0.0}}}, "ground_state": {"method": "r²SCAN", "program": "dft", "energy_above_hull_meV_per_atom": 3, "magnetic_order": "none"}, "notes_on_the_results": {"notes": ["In 10²¹ V/m², Vzz comes out as +0.52 (asymmetry 0.00) at Ag1. That isn't given as a value, since it changes much with the k-points.", "At Y1, Y2, Ag2 and Ag3, a coarser mesh of k-points may change the gradient by up to a quarter, or by 0.04 × 10²¹ V/m² where it is small."]}, "run_times": {"this_property": ["r²SCAN single point with electric field gradients, 2 runs (10 atoms): 13 s (784 k-points) and 18 s (1,536 k-points) on 16 vCPUs (AMD EPYC)."]}}